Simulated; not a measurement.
{"formula": "KSr2SbBr8", "space_group": "P2/m", "property": "effective masses", "method": {"name": "r²SCAN+rVV10 without spin–orbit coupling or phonons, as the bare bands' conductivity masses, averaged over each edge's carriers at 300 K", "program": "The DFT code and BoltzTraP2 26.3.1", "known_error": "In our tests against HSE06 with spin–orbit coupling, r²SCAN's mean masses were 8% off for the electrons of 12 semiconductors and 13% off for the holes of nine, which were mostly too light."}, "notes": ["A carrier's mass is the harmonic mean over directions.", "The distance to the next band is the least at one k-point, among the states within 0.1 eV of the edge.", "Spin–orbit coupling on its heavy atoms can change the masses markedly.", "Values are capped at 50 mₑ. A heavier mass is only rough, and the interpolation's noise can make it far too light.", "Coordinates of k are in the reciprocal axes of the conventional cell.", "The remaining notes are on the crystal's structure and ground state.", "The gap of a halide in r²SCAN+rVV10 is typically 25 to 35% too narrow, by our tests.", "With spin–orbit coupling a gap in r²SCAN+rVV10 is usually too narrow, so it needn't be nearer the real one than the gap without."], "structure": {"cell": {"a": 6.751, "b": 9.226, "c": 6.986, "beta": 90.24}, "sites": [["K", "1a", 0, 0, 0], ["Sr", "2l", 0.5, 0.249, 0.5], ["Sb", "1b", 0, 0.5, 0], ["Br", "2m", 0.2538, 0, 0.3701], ["Br", "2n", 0.2356, 0.5, 0.3419], ["Br", "4o", 0.2458, 0.2814, 0.8584]], "relaxed_in": "r²SCAN+rVV10", "starting_structure": "a calculated one from the Alexandria database"}, "values": {"electron_mass_mₑ": 0.95, "electron_masses_by_direction_mₑ": {"along [101]": 0.35, "at 2° from [10−1]": 3.8, "along b": "over 50"}, "electron_density_of_states_mass_mₑ": 2.3, "effective_density_of_conduction_states_at_300_K_per_cm3": 8.7e+19, "conduction_bottom_at": "zone-boundary point k = (0.5, 0.5, 0)", "distance_to_the_next_conduction_band_eV": 0.51, "hole_mass_mₑ": 1.6, "hole_masses_by_direction_mₑ": {"at 5° from the normal to the ab plane": 0.82, "at 5° from a": 1.8, "along b": 9.8}, "hole_density_of_states_mass_mₑ": 1.9, "effective_density_of_valence_states_at_300_K_per_cm3": 6.3e+19, "valence_top_at": "zone-boundary point k = (0.5, 0.5, 0)", "distance_to_the_next_valence_band_eV": 0.43}, "ground_state": {"method": "r²SCAN+rVV10", "program": "dft", "energy_above_hull_meV_per_atom": 76, "magnetic_order": "none"}, "notes_on_the_results": {"notes": ["Electrons, whose edge lies at the zone-boundary point k = (0.5, 0.5, 0): 0.35 mₑ along [101], 3.76 at 2° from [10−1] and 61 along b, with a harmonic mean of 0.95. Their density-of-states mass, with all bands and valleys, is 2.30 mₑ. At the edge's own wavevector, the next band lies 0.84 eV higher. Among the states within 0.1 eV of the edge, that vertical distance falls to about 0.51 eV."]}, "run_times": {"this_property": ["r²SCAN+rVV10 single point with band energies, 6 runs (12 atoms, 24 k-points): from 5 s (bands at 40 k-points) to 11 s (bands at 320 k-points) on 16 vCPUs (AMD EPYC), summing to 53 s.", "BoltzTraP2, band interpolation and Boltzmann transport (12 atoms, 2 bands, 783 irreducible k-points): 18 s on 4 vCPUs (AMD EPYC).", "Together these used 15 vCPU-minutes."]}}